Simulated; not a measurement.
{"formula": "BaIn2Se4", "space_group": "Fddd", "property": "point defect", "of": {"defect": "Mg on In's site", "site": ["In", "32h", 0.0868, 0.3043, 0.2498]}, "method": {"name": "HSE06 supercell at one k-point, with the atoms held where r²SCAN+rVV10 left them after a search in PBEsol, and corrected for its size", "program": "VASP 6.6.1, with our DFT code for the band gap and the permittivities, and pydefect 0.10.1 for the correction", "known_error": "Only two deep acceptors' levels were checked, which were 0.06 and 0.13 eV deeper than measured; it binds localised holes less deeply than our study in r²SCAN, by up to 2 eV in the widest gaps."}, "notes": ["Only the nearest neighbours are listed, so longer bonds may be left out.", "The remaining notes are on the crystal's structure and ground state.", "The gap in r²SCAN+rVV10 is typically 20 to 30% too narrow, by our tests."], "caution": "Some of these results are doubtful; see the notes after them.", "values": {"host_band_gap_eV": 2.67, "stable_charges": [0, -1], "further_charges_may_be_stable": true, "transition_levels": [{"charges": "0/-1", "above_valence_band_eV": 0.3, "below_conduction_band_eV": 2.37}]}, "structure": {"origin_choice": 2, "cell": {"a": 13.639, "b": 22.529, "c": 22.768}, "sites": [["Ba", "8a", 0.125, 0.125, 0.125], ["Ba", "8b", 0.125, 0.125, 0.625], ["Ba", "16g", 0.125, 0.125, 0.3726], ["In", "32h", 0.0868, 0.3043, 0.2498], ["In", "32h", 0.1245, 0.2613, 0.7507], ["Se", "32h", 0.001, 0.25, 0.3372], ["Se", "32h", 0.0014, 0.2504, 0.6633], ["Se", "32h", 0.0043, 0.0927, 0.2488], ["Se", "32h", 0.0166, 0.0853, 0.7512]], "relaxed_in": "r²SCAN+rVV10", "starting_structure": "a calculated one from the Materials Project"}, "ground_state": {"method": "r²SCAN+rVV10", "program": "our DFT code", "energy_above_hull_meV_per_atom": 0, "magnetic_order": "none"}, "notes_on_the_results": {"notes": ["Charges from +1 to −1 were calculated, in a supercell of 56 atoms whose images lie 13.2 Å apart. There, at one mean-value k-point, away from Γ, VASP relaxed ten defect structures with PBEsol, and then, with r²SCAN+rVV10, the best at each charge that the defect held. A relaxation stops, often at its first step in the second functional, once it is predicted to gain under 4 meV more in the first or 8 meV in the second, and that gain is counted. One that runs out of steps may have up to 50 meV left. The size correction (after Kumagai and Oba) uses a static permittivity of 8.0 to 10.6 by axis. Of two sites it is on the one that is lowest at a charge of −1, by 0.06 eV in PBEsol. Its other charges were started only there, and on another site its levels may differ.", "VASP then ran HSE06 on two of the defect's structures and on the perfect cell, with the atoms held. Those are the states that were stable in r²SCAN or might become so, and the hybrid hasn't tested any other charge. The valence-band top is the perfect cell's highest level, moved by r²SCAN's step from its k-point to the true top, and the gap of 2.7 eV is HSE06's by our DFT code.", "As the Fermi level rises through the gap, the defect's charge goes from 0 to −1. (0/−1) lies 0.30 eV above the valence-band top and 2.37 eV below the conduction-band bottom. No positive state was found to be stable in the gap (but no starting structure put a second hole into the first one's distortion).", "Counting from the valence-band top, the study from r²SCAN+rVV10's energies, in the same gap, has (0/−1) at 0.56 eV. That study's energy at a charge of 0 isn't plain r²SCAN's, whose self-interaction tends to spread a carrier. The trapped hole's energy is taken from its orbital, as calculated in the same structure without that carrier.", "At a charge of −1, it has 4 Se at 2.52 to 2.60 Å, where In had 4 Se at 2.55 to 2.63 Å. At a charge of 0, with one unpaired electron and 81% of the atoms' spin on two Se, it has 4 Se at 2.48 to 2.73 Å, where In had 4 Se at 2.55 to 2.63 Å, and lies 0.5 Å off the site.", "With self-interaction taken out, the study in r²SCAN traps a hole 0.56 eV from the valence-band top, at a charge of 0. Methods can differ by half an eV or more on such a carrier, even on one structure.", "HSE06 often makes so wide a gap too narrow, by a few tenths of an eV or, in the widest, by over 2 eV, so levels may lie further from one edge or both than is given, and one just inside the true gap may be missed."]}, "run_times": {"this_property": ["Our DFT code, r²SCAN single point, 2 runs (56 atoms): 13 s (9 k-points) and 30 s (3×3×3 k-mesh) on 16 vCPUs (AMD EPYC).", "Our DFT code, r²SCAN single point with band energies, 3 runs (56 atoms): from 22 s (9 k-points, bands at 4 k-points) to 35 s (3×3×3 k-mesh, bands at 4 k-points) on 16 vCPUs (AMD EPYC), summing to 90 s.", "Our DFT code, HSE06 single point (56 atoms, 3 k-points): 6.6 min on 32 vCPUs (AMD EPYC).", "Our DFT code, r²SCAN DFPT Γ-point phonons, permittivity and Born charges with their ground state (56 atoms, 2×2×2 k-mesh, further k-points of its own for the field's response): 9.4 min on 16 vCPUs (AMD EPYC).", "pydefect, finite-size charge corrections, 18 runs: 2 to 3 s each on 4 vCPUs (AMD EPYC), summing to 37 s.", "Its runs, timed or not, include those on the perfect crystal, and the semilocal search for the defect's structures."]}}